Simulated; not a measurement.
{"formula": "Cr4OF11", "space_group": "P1", "property": "spontaneous polarisation and its reversal", "method": {"name": "r²SCAN+U (U = 1 eV on Cr), by the Berry phase along a path from a relaxed non-polar structure, at 0 K", "program": "The DFT code, with our own scripts for that structure, the path, the branch and the barrier", "known_error": "In our tests on 22 ferroelectric phases, the polarisation at 0 K was typically 28% from the one measured at finite temperature and usually too high, by half or more in all five with barriers under 5 meV per atom. At worst it was 6.6 times the measured one in SrBi₂Ta₂O₉ and 3.5 times in Sn₂P₂S₆, or 1.9 and 2.3 times other published values, which we took up only after seeing those misses. No measurement tests the barrier or the field."}, "notes": ["The polarisation by this route is the change from the reference, a non-polar structure halfway to the reversed crystal, on the one branch that the Berry phase follows over 7 points of a path from there to the crystal, which are interpolated and not relaxed. It is the charge that this route carries, and one that moves other atoms, or turns whole molecules, can give another size or the opposite sign.", "The components add as vectors along the cell's oblique axes, and so aren't projections.", "The shifts of the crystal's sites run from the reference to the crystal, and are measured from the mean of the F atoms.", "The reference is the top of the path. Another route could be easier.", "References were sought only in the crystal's primitive cell. An antipolar order that needs a larger cell wasn't tried, and could lie far lower, even below the crystal.", "The remaining notes are on the crystal's structure and ground state.", "In our tests on five chlorides and bromides, the gap in r²SCAN with a U was up to 1.5 eV too narrow. We have tested no fluoride, whose gap may be several eV too narrow.", "r²SCAN+U can choose the wrong magnetic order, or give one to a crystal that really has none."], "caution": "Some of these results are doubtful; see the notes after them.", "values": {"spontaneous_polarisation_μC_per_cm2": null, "switching_barrier_upper_bound_meV_per_atom": 57.0, "polar_well_depth_upper_bound_meV_per_atom": null, "ideal_switching_field_upper_bound_MV_per_cm": null, "polarisation_by_this_route_μC_per_cm2": 0.3, "its_components_along_the_axes_μC_per_cm2": {"a": -0.1, "b": -0.1, "c": -0.3}, "quanta_between_branches_μC_per_cm2": {"a": 42.8, "b": 45.7, "c": 74.6}, "shifts_along_the_polarisation_Å": {"Cr1": -0.08, "Cr2": -0.07, "Cr3": -0.05, "Cr4": -0.06, "O": -0.71, "F1": 0.26, "F2": -0.36, "F3": 0.27, "F4": 0.58, "F5": -0.37, "F6": -0.69, "F7": 0.27, "F8": -0.38, "F9": 0.25, "F10": -0.38, "F11": 0.54}, "reference_band_gap_eV": 0.57, "reference_energy_above_the_crystal_meV_per_atom": null, "reference_structure": {"space_group": "C2/m", "cell": {"a": 9.245, "b": 5.383, "c": 9.245, "beta": 108.75}, "sites": [["Cr", "4i", 0.1184, 0, 0.8816], ["Cr", "4i", 0.3736, 0, 0.6266], ["O", "2a", 0, 0, 0], ["F", "2d", 0, 0.5, 0.5], ["F", "4e", 0.25, 0.25, 0], ["F", "4f", 0.25, 0.25, 0.5], ["F", "4i", 0.2493, 0, 0.7545], ["F", "8j", 0.0017, 0.2494, 0.7499]]}}, "structure": {"cell": {"a": 4.885, "b": 5.218, "c": 8.517, "alpha": 73.73, "beta": 89.5, "gamma": 62.49}, "sites": [["Cr", "1a", 0, 0, 0], ["Cr", "1a", 0.2333, 0.4691, 0.7656], ["Cr", "1a", 0.487, 0.9806, 0.5075], ["Cr", "1a", 0.7405, 0.4873, 0.2545], ["O", "1a", 0.1828, 0.2342, 0.9477], ["F", "1a", 0.1807, 0.233, 0.3164], ["F", "1a", 0.2448, 0.7353, 0.8795], ["F", "1a", 0.2282, 0.2319, 0.633], ["F", "1a", 0.297, 0.7278, 0.5702], ["F", "1a", 0.2993, 0.7362, 0.1935], ["F", "1a", 0.6782, 0.2349, 0.4465], ["F", "1a", 0.6791, 0.2365, 0.8133], ["F", "1a", 0.7454, 0.7346, 0.3816], ["F", "1a", 0.7362, 0.2358, 0.1288], ["F", "1a", 0.7976, 0.7318, 0.6991], ["F", "1a", 0.8038, 0.7405, 0.0645]], "relaxed_in": "r²SCAN+U (U = 1 eV on Cr)", "starting_structure": "a calculated one from the Alexandria database"}, "ground_state": {"method": "r²SCAN+U", "program": "dft", "energy_above_hull_meV_per_atom": 28, "magnetic_order": "ferromagnetic", "kind_of_order_is_decided_in_this_method": false}, "notes_on_the_results": {"notes": ["Those differ slightly, which adds to the error of any difference between the runs, and can by itself fail a check.", "The polarisation is given as this route's and not as the crystal's, since the route carries so little charge for its barrier that a field is unlikely to drive it.", "Relaxed with its symmetry held, the reference came out 57.0 meV per atom above the crystal. It is given with its own axes, origin and order of sites.", "No switching field is given, since the polarisation is under 1 μC/cm².", "The path has a gap at every point that was calculated.", "Another reference, in space group P-1, lies 70.6 meV per atom above the crystal. It gives no polarisation, since the electrons' state and its Berry phase couldn't be followed smoothly to it.", "With a U this crystal's electrons have several states, which weren't searched again in the reference. That could therefore lie lower, so its energy, the well's depth and the field aren't given as values. Where a reference slides back into the crystal, it is relaxed again from a symmetric filling of the orbitals, which can leave it tens of meV per atom too high.", "The remaining notes are on the crystal's structure and ground state.", "The magnetic order is undecided, since the lowest states are too close to rank with confidence."]}, "run_times": {"this_property": ["r²SCAN+U relaxation, 6 runs (16 atoms, spin-polarised): from 23 s (60 k-points, 11 steps) to 2.0 min (196 k-points, 2 steps) on 16 vCPUs, summing to 5.4 min.", "r²SCAN+U single point, 2 runs (16 atoms, 224 k-points, spin-polarised): 31 to 51 s each on 16 vCPUs (Intel Xeon).", "r²SCAN+U single point with band energies, 4 runs (16 atoms, spin-polarised): from 82 s (196 k-points, bands at 37 k-points) to 2.0 min (224 k-points, bands at 379 k-points) on 16 vCPUs (Intel Xeon), summing to 6.8 min.", "r²SCAN+U single point with Berry-phase polarisation, 11 runs (16 atoms, spin-polarised): from 89 s (168 k-points) to 4.3 min (144 k-points) on 16 vCPUs, summing to 28 min.", "r²SCAN+U single point with Berry-phase polarisation, 8 runs (16 atoms, spin-polarised): from 32 s (168 k-points) to 62 s (144 k-points) on 16 vCPUs (Intel Xeon), summing to 5.5 min.", "Together these used 13 vCPU-hours."]}}